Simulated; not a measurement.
{"formula": "Ba6PdAs2N", "space_group": "P2_1/c", "property": "relaxed structure and formation energy", "method": {"name": "r²SCAN+rVV10", "program": "dft"}, "notes": ["A learned potential took the relaxation's first steps, and DFT finished it. No distortion of lower symmetry was looked for, except any that an order of spins or orbitals brings, so the crystal may be unstable against one.", "The hull is built from a list of measured and predicted phases of these elements, in the same method. Most of those were relaxed by a learned potential and then loosely by DFT, which in a few left the potential's cell as it was.", "In our tests the cohesive energies of 22 transition metals missed by 0.4 eV per atom on average, and a compound carries its elements' errors in proportion.", "A label such as Ba1 counts that element's sites, in the structure's order.", "The formation energy is relative to bcc Ba, fcc Pd (ferromagnetic in r²SCAN+rVV10, unlike the real metal; the moments lower that metal by about 10 meV per Pd atom), grey As and N₂ molecules.", "Our list of phases has no other structure of this formula, so none was compared."], "caution": "Some of these results are doubtful; see the notes after them.", "values": {"formation_energy_eV_per_atom": -0.925, "energy_above_hull_meV_per_atom": 71, "cohesive_energy_eV_per_atom": 3.8, "band_gap_eV": 0.0, "states_at_fermi_level_per_eV_per_atom": 0.08, "unenhanced_sommerfeld_coefficient_mJ_per_K2_per_mol_of_atoms": 0.19, "density_g_per_cm3": 5.28, "volume_Å3_per_atom": 34.4, "magnetic_order": "ferromagnetic", "kind_of_order_is_decided_in_this_method": true, "net_moment_μB_per_formula_unit": 1.0, "dimensions_of_bonding": 3, "is_polar": false, "nearest_neighbours_Å": {"Ba–N": 2.71, "Ba–Pd": 3.1, "Ba–As": 3.27}, "neighbours": {"Ba1": "1 N at 2.76 Å, 1 Pd at 3.21 Å, 3 As (1 at 3.27, 1 at 3.45 and 1 at 3.87 Å) and 3 Ba (1 at 3.84, 1 at 3.89 and 1 at 3.90 Å)", "Ba2": "1 N at 2.86 Å, 1 Pd at 3.13 Å, 3 As (1 at 3.34, 1 at 3.49 and 1 at 3.86 Å) and 2 Ba at 3.82 and 3.89 Å [BaNAs₃, with angles of 80 to 154°]", "Ba3": "1 N at 2.71 Å, 1 Pd at 3.10 Å and 2 As at 3.28 and 3.34 Å [BaNAs₂, with angles of 94, 109 and 133°]", "Pd": "6 Ba (2 at 3.10, 2 at 3.13 and 2 at 3.21 Å) [octahedron, angles 86 to 94°]", "As": "8 Ba at 3.27 to 3.87 Å", "N": "6 Ba (2 at 2.71, 2 at 2.76 and 2 at 2.86 Å) [NBa₆ octahedron, angles 86 to 94°]"}, "lowest_mixture_of_other_formulas": [{"formula": "Ba3AsN", "space_group": "P6_3/mmc", "share_of_atoms": 0.5, "formation_energy_eV_per_atom": -1.068, "structure_is_by_analogy": true}, {"formula": "Ba5As3", "space_group": "P6_3/mcm", "share_of_atoms": 0.267, "formation_energy_eV_per_atom": -1.288, "structure_is_from": "the Materials Project"}, {"formula": "Ba5Pd4", "space_group": "Pnma", "share_of_atoms": 0.15, "formation_energy_eV_per_atom": -0.52, "structure_is_by_analogy": true}, {"formula": "Ba3Pd2", "space_group": "R-3", "share_of_atoms": 0.083, "formation_energy_eV_per_atom": -0.483, "structure_is_by_analogy": true}], "energy_above_that_mixture_meV_per_atom": 71}, "structure": {"cell": {"a": 7.555, "b": 8.401, "c": 13.143, "beta": 124.44}, "sites": [["Ba", "4e", 0.1415, 0.1718, 0.44], ["Ba", "4e", 0.2735, 0.7042, 0.4378], ["Ba", "4e", 0.3952, 0.0486, 0.2683], ["Pd", "2a", 0, 0, 0], ["As", "4e", 0.2093, 0.0915, 0.7499], ["N", "2d", 0.5, 0, 0.5]], "relaxed_in": "r²SCAN+rVV10", "before_relaxation": {"source": "a calculated one from the Alexandria database", "space_group": "P2_1/c", "cell": {"a": 7.667, "b": 8.493, "c": 13.468, "beta": 124.32}, "sites": [["Ba", "4e", 0.1392, 0.1712, 0.4364], ["Ba", "4e", 0.2705, 0.7037, 0.4357], ["Ba", "4e", 0.3983, 0.0479, 0.2681], ["Pd", "2a", 0, 0, 0], ["As", "4e", 0.2093, 0.093, 0.7501], ["N", "2d", 0.5, 0, 0.5]]}}, "notes_on_the_results": {"notes": ["The states at the Fermi level are averaged over about 0.1 eV. Its bands overlap so little that this average may be what gives it most of them, so they and the Sommerfeld coefficient are only rough.", "Through its 3 As and 1 N, Ba1 shares edges with 6 Ba, and corners with 14 Ba (Ba–As/N–Ba 73 to 180°). Through its 3 As and 1 N, Ba2 shares edges with 5 Ba, and corners with 16 Ba (Ba–N/As–Ba 73 to 180°). Through its 2 As and 1 N, Ba3 shares edges with 3 Ba, and corners with 13 Ba (Ba–N/As–Ba 73 to 180°). That count leaves out Pd.", "DFT often gives a metal weak moments that the real one lacks, so this one's may not be real.", "Any gap is under 0.05 eV, as the valence and conduction bands touch or nearly do.", "Its bands, in r²SCAN+rVV10, touch or overlap only slightly, and that functional can close a real gap."], "on_the_method": {"known_error": "On compounds with a large volume per atom in our tests, it missed measured formation enthalpies by 0.06 eV per atom and volumes by 1.7% on average. Its competing phases and elements may have used any of our builds. Put on one zero, their energies agreed within 0.13 meV per atom in nine of ten, but about one magnetic run in fifty ended in another state."}}, "run_times": {"relaxation_and_ground_state": ["The learned potential PET-MAD, first guess at the structure, which DFT may not use (20 atoms): 12 s on 4 vCPUs (AMD EPYC).", "r²SCAN+rVV10 single point, 15 runs (20 atoms): from 14 s (140 k-points) to 1.9 min (72 k-points, spin-polarised, light settings) on 16 vCPUs, summing to 11 min.", "r²SCAN+rVV10 relaxation, 2 runs (20 atoms, 60 k-points): 35 s (5 steps) and 1.8 min (spin-polarised, 6 steps) on 16 vCPUs (Intel Xeon).", "r²SCAN+rVV10 single point with band energies, 5 runs (20 atoms, 140 k-points, spin-polarised): from 68 s (bands at 26 k-points) to 2.3 min (bands at 122 k-points) on 16 vCPUs (Intel Xeon), summing to 7.3 min.", "Together these used 5.4 vCPU-hours."]}}